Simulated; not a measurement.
{"series": "Capture at the levels of Si_Ge–v_Ge in germanium", "what_changes": "the charge", "about": "These values are gathered from the members' own records, and the series may have further members that aren't given here. A pair of members is compared in the methods that have both. The methods disagree on it if two put it in opposite orders, each by more than any stated margin, and it's otherwise too close to tell if one is within that margin. Signs are counted likewise. A percentage is null where the mean size is within the margin. Agreement between methods doesn't show that they're right.", "quantities": [{"quantity": "the level above the valence band, in eV", "methods_and_checks": ["DFT, in supercells of 120 to 224 sites, with the screened hybrid HSE06, r²SCAN with 1/ε∞ of exact exchange (DD-r²SCAN), the middle-range hybrid HISS and plain r²SCAN. Each has its own band edges and its own curves, along the line between the two charges' minima. A small v is a vacancy. HSE06's levels passed their lab check, missing 55 measured ones, mostly in Si, Ge and GaN, by 0.13 eV on average (10% of the gap), while HISS's and r²SCAN's failed it. HSE06's differences within a host missed by 0.14 eV, nearly their own mean size, its only three in oxides were about 0.4 eV too shallow, and no gate oxide or silicon nitride was checked."], "members": [{"member": "(0/-1)", "note": "Its own record has further notes.", "HSE06": 0.22, "HISS": 0.27}, {"member": "(-1/-2)", "note": "Its own record has further notes.", "HSE06": 0.38, "DD-r²SCAN": 0.35}, {"member": "(-2/-3)", "note": "Its own record has further notes.", "HSE06": 0.56, "DD-r²SCAN": 0.55}]}, {"quantity": "the mean of the two charges' relaxation energies, in eV", "methods_and_checks": ["DFT, in supercells of 120 to 224 sites, with the screened hybrid HSE06, r²SCAN with 1/ε∞ of exact exchange (DD-r²SCAN), the middle-range hybrid HISS and plain r²SCAN. Each has its own band edges and its own curves, along the line between the two charges' minima. A small v is a vacancy. These missed their lab check: 20 in HSE06, mostly in GaN, were too large by 0.17 eV on average (53% of their mean), as an offset and not a factor, though changes within a host were good to 28%."], "members": [{"member": "(0/-1)", "note": "Its own record has further notes."}, {"member": "(-1/-2)", "note": "Its own record has further notes. HSE06's rests on an extended curve."}, {"member": "(-2/-3)", "note": "Its own record has further notes."}]}, {"quantity": "the classical barrier to capturing an electron, in eV, where the level is in the gap and the curves give one under 2.5", "methods_and_checks": ["DFT, in supercells of 120 to 224 sites, with the screened hybrid HSE06, r²SCAN with 1/ε∞ of exact exchange (DD-r²SCAN), the middle-range hybrid HISS and plain r²SCAN. Each has its own band edges and its own curves, along the line between the two charges' minima. A small v is a vacancy. These missed their lab check: half of 16 in HSE06 were 0.12 to 2.3 eV where the measured activation energy is under 0.09, so a high one doesn't show that the real capture is slow."], "members": [{"member": "(0/-1)", "note": "Its own record has further notes. HSE06's is not found, as too few points count. DD-r²SCAN's and HISS's rest on an extended curve."}, {"member": "(-1/-2)", "note": "Its own record has further notes."}, {"member": "(-2/-3)", "note": "Its own record has further notes. HSE06's and DD-r²SCAN's rest on an extended curve."}]}]}